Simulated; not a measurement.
{"formula": "C6H16F2N4O2", "space_group": "P1", "property": "relaxed structure and formation energy", "method": {"name": "r²SCAN+rVV10", "program": "dft", "known_error": "On molecular and organic crystals with hydrogen in our tests, none with a Hubbard U, it put 14 formation energies 0.1 eV per atom below their measured enthalpies, and made volumes 5% too small, on average. Its competing phases and elements may have used any of our builds. Put on one zero, their energies agreed within 0.13 meV per atom in nine of ten, but about one magnetic run in fifty ended in another state."}, "notes": ["The hull is built from a list of measured and predicted phases of these elements, in the same method. Most of those were relaxed by a learned potential and then loosely by DFT, which in a few left the potential's cell as it was.", "The formation energy leaves out zero-point energy, which matters with so much hydrogen, and in our tests those of compounds rich in N–H bonds lay 0.06 to 0.19 eV per atom below their measured enthalpies.", "The cohesive energy is relative to free atoms, and not to free molecules.", "An organic compound can lie far above the hull and still keep, since its bonds change only over high barriers.", "The groups are judged by their atoms' distances, and leave out bonds to metals.", "A label such as C1 counts that element's sites, in the structure's order.", "The formation energy is relative to graphite, H₂ molecules, O₂ molecules, N₂ molecules and F₂ molecules.", "Our list of phases has no other structure of this formula, so none was compared.", "In a crystal of molecules, the gap in r²SCAN+rVV10 was typically 35 to 45% narrower than by G₀W₀ in our tests."], "structure": {"cell": {"a": 5.098, "b": 8.993, "c": 10.517, "alpha": 90.94, "beta": 104.73, "gamma": 94.01}, "sites": [["C", "1a", 0, 0, 0], ["C", "1a", -0.0012, 0.0071, 0.856], ["C", "1a", 0.085, 0.6292, 0.4538], ["C", "1a", 0.1082, 0.5076, 0.2446], ["C", "1a", 0.1248, 0.5143, 0.677], ["C", "1a", 0.1849, 0.652, 0.6026], ["C", "1a", 0.2182, 0.4099, 0.0487], ["C", "1a", 0.2204, 0.5112, 0.3929], ["C", "1a", 0.3119, 0.9137, 0.1982], ["C", "1a", 0.7663, 0.094, 0.7813], ["C", "1a", 0.806, 0.1487, 0.6507], ["C", "1a", 0.8611, 0.0223, 0.5633], ["H", "1a", 0.0302, 0.1133, 0.043], ["H", "1a", 0.032, 0.0511, 0.2361], ["H", "1a", 0.0814, 0.7437, 0.6321], ["H", "1a", 0.1172, 0.6214, 0.2101], ["H", "1a", 0.112, 0.737, 0.41], ["H", "1a", 0.1937, 0.0604, 0.8485], ["H", "1a", 0.18, 0.4016, 0.4305], ["H", "1a", 0.2529, 0.9832, 0.3732], ["H", "1a", 0.3171, 0.858, 0.0107], ["H", "1a", 0.3661, 0.3502, 0.8961], ["H", "1a", 0.424, 0.3683, 0.2369], ["H", "1a", 0.4412, 0.5364, 0.4173], ["H", "1a", 0.384, 0.145, 0.5706], ["H", "1a", 0.5263, 0.2777, 0.0489], ["H", "1a", 0.5146, 0.7355, 0.7437], ["H", "1a", 0.5341, 0.7861, 0.5922], ["H", "1a", 0.5306, 0.3117, 0.6347], ["H", "1a", 0.6122, 0.8533, 0.35], ["H", "1a", 0.6042, 0.6116, 0.6457], ["H", "1a", 0.5773, 0.2525, 0.4899], ["H", "1a", 0.5675, 0.7124, 0.9728], ["H", "1a", 0.6046, 0.7733, 0.1935], ["H", "1a", 0.5736, 0.0253, 0.764], ["H", "1a", 0.7236, 0.2249, 0.2728], ["H", "1a", 0.7485, 0.1926, 0.8405], ["H", "1a", 0.8041, 0.9511, 0.0104], ["H", "1a", 0.8658, 0.5993, 0.4307], ["H", "1a", 0.8992, 0.544, 0.0142], ["H", "1a", 0.8944, 0.4652, 0.2193], ["H", "1a", 0.974, 0.2344, 0.6678], ["H", "1a", 0.9748, 0.4714, 0.874], ["H", "1a", 0.9838, 0.8941, 0.813], ["O", "1a", 0.0968, 0.0161, 0.5501], ["O", "1a", 0.3147, 0.433, 0.7224], ["O", "1a", 0.6611, 0.9299, 0.5131], ["O", "1a", 0.8843, 0.4931, 0.6874], ["N", "1a", 0.0165, 0.48, 0.974], ["N", "1a", 0.1958, 0.9926, 0.2744], ["N", "1a", 0.2198, 0.9135, 0.068], ["N", "1a", 0.2625, 0.4166, 0.179], ["N", "1a", 0.3692, 0.3285, 0.9913], ["N", "1a", 0.4803, 0.6986, 0.6461], ["N", "1a", 0.5164, 0.8314, 0.253], ["N", "1a", 0.5555, 0.2189, 0.5814], ["F", "1a", 0.4494, 0.7788, 0.8822], ["F", "1a", 0.6852, 0.2985, 0.3633], ["F", "1a", 0.6719, 0.6608, 0.0622], ["F", "1a", 0.7462, 0.17, 0.1858]], "relaxed_in": "r²SCAN+rVV10", "before_relaxation": {"source": "a measured one from the Crystallography Open Database", "space_group": "P1", "cell": {"a": 5.181, "b": 9.217, "c": 10.545, "alpha": 90.49, "beta": 103.27, "gamma": 93.35}, "sites": [["C", "1a", 0, 0, 0], ["C", "1a", 0.0027, 0.0073, 0.857], ["C", "1a", 0.078, 0.6234, 0.4587], ["C", "1a", 0.1024, 0.5101, 0.2488], ["C", "1a", 0.1089, 0.4996, 0.6763], ["C", "1a", 0.1702, 0.6384, 0.6067], ["C", "1a", 0.2064, 0.4134, 0.0521], ["C", "1a", 0.2124, 0.5109, 0.3953], ["C", "1a", 0.2982, 0.9171, 0.1982], ["C", "1a", 0.7637, 0.0858, 0.7832], ["C", "1a", 0.7926, 0.1334, 0.649], ["C", "1a", 0.8471, 0.0071, 0.5652], ["H", "1a", 0.0115, 0.0976, 0.0368], ["H", "1a", 0.0404, 0.0386, 0.2363], ["H", "1a", 0.0738, 0.716, 0.6354], ["H", "1a", 0.1078, 0.6089, 0.2181], ["H", "1a", 0.1078, 0.7171, 0.4216], ["H", "1a", 0.1656, 0.0587, 0.8473], ["H", "1a", 0.1801, 0.4156, 0.429], ["H", "1a", 0.2221, 0.9858, 0.3553], ["H", "1a", 0.3111, 0.8741, 0.0246], ["H", "1a", 0.3214, 0.3268, 0.9108], ["H", "1a", 0.3763, 0.3722, 0.2259], ["H", "1a", 0.4027, 0.5338, 0.4152], ["H", "1a", 0.4059, 0.1327, 0.575], ["H", "1a", 0.4847, 0.29, 0.0409], ["H", "1a", 0.4971, 0.711, 0.732], ["H", "1a", 0.5008, 0.7522, 0.5997], ["H", "1a", 0.5146, 0.2749, 0.6292], ["H", "1a", 0.5457, 0.8347, 0.3369], ["H", "1a", 0.552, 0.6045, 0.6408], ["H", "1a", 0.5539, 0.2272, 0.5036], ["H", "1a", 0.5612, 0.707, 0.9606], ["H", "1a", 0.5808, 0.7917, 0.2057], ["H", "1a", 0.6049, 0.0217, 0.7736], ["H", "1a", 0.7242, 0.216, 0.2716], ["H", "1a", 0.742, 0.1706, 0.834], ["H", "1a", 0.8346, 0.9514, 0.0096], ["H", "1a", 0.8881, 0.5991, 0.4367], ["H", "1a", 0.9092, 0.5293, 0.0169], ["H", "1a", 0.9182, 0.4728, 0.2289], ["H", "1a", 0.9396, 0.2077, 0.6595], ["H", "1a", 0.9801, 0.4746, 0.8968], ["H", "1a", 0.9969, 0.9097, 0.8209], ["O", "1a", 0.0773, 0.0014, 0.5492], ["O", "1a", 0.2916, 0.4183, 0.7166], ["O", "1a", 0.656, 0.9172, 0.5211], ["O", "1a", 0.8737, 0.4803, 0.6879], ["N", "1a", 0.0093, 0.4801, 0.9804], ["N", "1a", 0.1723, 0.9888, 0.2718], ["N", "1a", 0.223, 0.921, 0.0697], ["N", "1a", 0.2527, 0.4214, 0.1809], ["N", "1a", 0.355, 0.334, 0.9945], ["N", "1a", 0.4591, 0.6808, 0.6491], ["N", "1a", 0.4982, 0.8386, 0.2533], ["N", "1a", 0.5414, 0.1986, 0.5825], ["F", "1a", 0.4512, 0.7686, 0.8863], ["F", "1a", 0.6521, 0.2845, 0.3604], ["F", "1a", 0.6736, 0.669, 0.0681], ["F", "1a", 0.7431, 0.1785, 0.1841]]}}, "values": {"formation_energy_eV_per_atom": -0.575, "energy_above_hull_meV_per_atom": 102, "cohesive_energy_eV_per_atom": 4.25, "band_gap_eV": 5.56, "gap_is_direct": true, "least_direct_gap_eV": 5.56, "density_g_per_cm3": 1.53, "volume_Å3_per_atom": 7.75, "magnetic_order": "none", "covalent_groups_of_non_metals_per_formula_unit": {"C6H15N4O2": 1, "FH": 1}, "dimensions_of_bonding": 0, "is_polar": true, "nearest_neighbours_Å": {"H–N": 1.01, "H–F": 1.07, "C–H": 1.09, "C–O": 1.25, "C–N": 1.33}, "neighbours": {"C1 and C4": "2 H at 1.09 Å (107 to 108° apart), 1 N at 1.45 Å and 1 C at 1.52 Å (N–C–C 109 to 112°)", "C2, C3, C8 and C10": "2 H at 1.09 to 1.10 Å (106 to 108° apart) and 2 C at 1.52 Å (C–C–C 109 to 116°)", "C5 and C12": "2 O at 1.25 to 1.27 Å (125 to 126° apart) and 1 C at 1.53 Å", "C6 and C11": "1 H at 1.09 Å, 1 N at 1.49 Å and 2 C at 1.52 to 1.53 Å", "C7 and C9": "3 N at 1.33 to 1.34 Å", "H1, H3, H4, H5, H6, H7, H12, H23, H25, H26, H27, H29, H30 and H32": "1 C at 1.09 to 1.10 Å", "H2, H9, H11, H14, H22 and H28": "1 N at 1.02 Å, facing 1 F at 1.78 to 1.91 Å (N–H···F 163 to 173°)", "H8": "1 N at 1.01 Å, facing 1 O at 2.22 Å (N–H···O 140°)", "H10, H13, H17, H18, H19 and H31": "1 N at 1.02 to 1.04 Å, facing 1 O at 1.77 to 1.98 Å (N–H···O 152 to 178°)", "H15 and H20": "1 N at 1.04 Å, facing 1 F at 1.61 to 1.62 Å (N–H···F 159 to 167°)", "H16": "1 N at 1.04 Å, facing 1 O at 1.73 Å (N–H···O 173°)", "H21": "2 F at 1.09 and 1.18 Å (174° apart)", "H24": "2 F at 1.07 and 1.21 Å (173° apart)", "O1, O2, O3 and O4": "1 C at 1.25 to 1.27 Å", "N1, N2, N5 and N7": "2 H at 1.01 to 1.02 Å (118 to 121° apart) and 1 C at 1.33 to 1.34 Å", "N3 and N4": "1 H at 1.02 Å and 2 C at 1.33 to 1.45 Å (C–N–C 122 to 124°)", "N6 and N8": "3 H at 1.03 to 1.04 Å and 1 C at 1.49 Å", "F1, F2 and F3": "1 H at 1.09 to 1.21 Å", "F4": "1 H at 1.07 Å"}, "lowest_mixture_of_other_formulas": [{"formula": "NH4F·NH3", "space_group": "Pca2_1", "share_of_atoms": 0.333, "formation_energy_eV_per_atom": -0.725, "structure_is_from": "the Materials Project"}, {"formula": "(NH4)2CO3·H2O", "space_group": "Pnma", "share_of_atoms": 0.283, "formation_energy_eV_per_atom": -0.855, "structure_is_from": "OQMD"}, {"formula": "NH4F", "space_group": "P-43m", "share_of_atoms": 0.2, "formation_energy_eV_per_atom": -0.962, "structure_is_from": "our own calculations"}, {"formula": "C", "share_of_atoms": 0.183}], "energy_above_that_mixture_meV_per_atom": 102}, "measured": ["Measured at an unlisted temperature: a = 5.181 Å, b = 9.217 Å, c = 10.545 Å, α = 90.49°, β = 103.27° and γ = 93.35° (Acta Crystallographica C, 2000; COD 2010543). The relaxed volume is 5.0% smaller. In the measured cell, the relaxed fractional coordinates put every atom but H within 0.14 Å of its measured place, and every H within 0.32 Å. A measured place of H is often rough, above all where it was found with X-rays, which hardly see H and put it too near the atom that it is bonded to.", "Measured: volume 8.15 Å³/atom (293 K, diffraction)."], "notes_on_the_results": {"notes": ["DFT reaches this structure both by itself and after a learned potential has taken the relaxation's first steps. No distortion of lower symmetry was looked for, except any that an order of spins or orbitals brings, so the crystal may be unstable against one.", "The strongest bonds, judged by their lengths, form separate C₆H₁₅O₂N₄ and HF₂ groups, and the shortest contact between those is H–F at 1.61 Å. Between atoms other than H it is N–F at 2.62 Å.", "The NH₄F in the mixture lies 11 meV per atom below a measured form, which is in space group P6_3mc (COD 2107259).", "The relaxed crystal is itself among the listed phases, and the Materials Project or the COD lists a sample in its space group.", "No moments survive from a start with parallel spins.", "The band gap is direct, at a point near k = (0.4, 0.01, −0.6). The conduction bands are as low at the zone-boundary point k = (0.5, 0, 0), to within 0.01 eV. Here k is in the reciprocal axes of the conventional cell."]}, "run_times": {"relaxation_and_ground_state": ["The learned potential PET-MAD, first guess at the structure, which DFT may not use (60 atoms): 74 s on 4 vCPUs (AMD EPYC).", "r²SCAN+rVV10 single point (60 atoms, 20 k-points, spin-polarised): 15 s on 16 vCPUs (Intel Xeon).", "r²SCAN+rVV10 single point (60 atoms, 20 k-points, spin-polarised): 3 s on one H100 GPU.", "r²SCAN+rVV10 relaxation, 2 runs (60 atoms): 27 s (20 k-points, 13 steps) and 48 s (96 k-points, 2 steps) on 16 vCPUs.", "r²SCAN+rVV10 relaxation, 2 runs (60 atoms, 16 k-points): 46 s (6 steps) and 1.7 min (10 steps) on 4 vCPUs (Intel Xeon).", "r²SCAN+rVV10 single point with band energies, 2 runs (60 atoms, 24 k-points): 42 s (bands at 62 k-points) and 81 s (bands at 113 k-points) on 16 vCPUs (Intel Xeon).", "Together these used 72 vCPU-minutes and 3 s of an H100."]}}